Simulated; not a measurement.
{"series": "Crystals in Pbam with 4+4 In, 4 Rh and 2+4+4 X in the primitive cell: Hall coefficients", "what_changes": "the element X, and at times its site or the structure's type", "about": "These values are gathered from the members' own records, and the series may have further members that aren't given here. A pair of members is compared in the methods that have both. The methods disagree on it if two put it in opposite orders, each by more than any stated margin, and it's otherwise too close to tell if one is within that margin. Signs are counted likewise. A percentage is null where the mean size is within the margin. Agreement between methods doesn't show that they're right.", "quantities": [{"quantity": "the mean weak-field Hall coefficient at 295 K, for equal mean free paths, in 1e-10 m³/C", "methods_and_checks": ["Plane-wave PAW DFT, on perfect crystals at zero pressure, some of which may really be disordered, or stable only at another pressure or temperature. The main method is r²SCAN. Every method takes the main one's 0 K lattice. The transport is semiclassical, and the scattering isn't calculated: all states are assumed to have equal paths. The mean is a third of the Hall tensor's trace, and is negative for electrons. Our Hall coefficients missed their lab check, which was fixed beforehand for equal paths. In 15 nonmagnetic compounds at room temperature, two of them silicides and none an aluminide, the main method's differed from the measured ones by a median 59%, with one sign wrong, and 5 of 14 elements' signs were wrong too. For equal times the compounds' differed by 57%, with no sign wrong. With the phonons' own scattering they differed by 39%, with no sign wrong, in the 14 that gave a value. Most of the measurements are of films or were read off figures, and three doubtful ones were left out. Other studies of three of our worst misses, which we looked for only afterwards, differ from those used by up to tenfold and lie nearer to ours, so these figures may overstate our errors up to twofold."], "members": [{"member": "Sc5Rh2In4 (Pbam)", "note": "In HSE06 the program warned of a possible lower state, with a gap or unpaired spins, though true metals can get that warning too. None was searched for. For a field along at least one axis, the Hall coefficient's sign depends on the scattering. In r²SCAN its bands' parts of the mean Hall coefficient for equal paths nearly cancel, so unequal scattering could change even its sign. In r²SCAN its ρλ differs 2.3-fold between directions, so a polycrystal's Hall coefficient can lie far from this mean.", "r²SCAN": -1.07, "PBEsol": -1.79, "LAK": -1.6, "HSE06": -0.432, "r²SCAN with spin–orbit coupling": -1.28}, {"member": "Zr5Rh2In4 (Pbam)", "note": "In HSE06 the program warned of a possible lower state, with a gap or unpaired spins, though true metals can get that warning too. None was searched for. In r²SCAN its ρλ differs 11-fold between directions, so a polycrystal's Hall coefficient can lie far from this mean.", "r²SCAN": -28.9, "PBEsol": -22.4, "LAK": -17.4, "HSE06": -31.0, "r²SCAN with spin–orbit coupling": -32.7}, {"member": "Hf5Rh2In4 (Pbam)", "note": "In HSE06 the program warned of a possible lower state, with a gap or unpaired spins, though true metals can get that warning too. None was searched for. The mean Hall coefficient's sign depends on the scattering: r²SCAN's for equal paths is the opposite of that for equal times, and so may be wrong. At 0 K, finer settings move r²SCAN's Hall tensor for equal paths by over 5% of its largest component. In r²SCAN its bands' parts of the mean Hall coefficient for equal paths nearly cancel, so unequal scattering could change even its sign. In r²SCAN its ρλ differs 13-fold between directions, so a polycrystal's Hall coefficient can lie far from this mean. In LAK and HSE06 the Hall tensor's terms change sharply with energy, which our row of energies may not resolve, so at 295 K it may be 10% off or more.", "r²SCAN": -7.07, "PBEsol": -10.7, "LAK": -5.08, "HSE06": -3.15, "r²SCAN with spin–orbit coupling": -4.42}], "agreement": {"margin": 0.05, "all methods": {"on_each_member's_sign": {"agree": 3, "disagree": 0}, "on_each_pair's_order": {"agree": 3, "disagree": 0}}, "PBEsol against r²SCAN": {"on_each_member's_sign": {"agree": 3, "disagree": 0}, "on_each_pair's_order": {"agree": 3, "disagree": 0}, "mean_difference": 0.717, "mean_absolute_difference_as_percent_of_the_mean_size": 29.3, "mean_absolute_difference_in_changes_between_members_as_percent_of_their_mean_size": 36.4}, "LAK against r²SCAN": {"on_each_member's_sign": {"agree": 3, "disagree": 0}, "on_each_pair's_order": {"agree": 3, "disagree": 0}, "mean_difference": 4.32, "mean_absolute_difference_as_percent_of_the_mean_size": 37.9, "mean_absolute_difference_in_changes_between_members_as_percent_of_their_mean_size": 43.2}, "HSE06 against r²SCAN": {"on_each_member's_sign": {"agree": 3, "disagree": 0}, "on_each_pair's_order": {"agree": 3, "disagree": 0}, "mean_difference": 0.819, "mean_absolute_difference_as_percent_of_the_mean_size": 18.0, "mean_absolute_difference_in_changes_between_members_as_percent_of_their_mean_size": 21.6}, "r²SCAN with spin–orbit coupling against r²SCAN": {"on_each_member's_sign": {"agree": 3, "disagree": 0}, "on_each_pair's_order": {"agree": 3, "disagree": 0}, "mean_difference": -0.453, "mean_absolute_difference_as_percent_of_the_mean_size": 18.0, "mean_absolute_difference_in_changes_between_members_as_percent_of_their_mean_size": 23.2}}}, {"quantity": "the mean weak-field Hall coefficient at 295 K, for equal relaxation times, in 1e-10 m³/C", "methods_and_checks": ["Plane-wave PAW DFT, on perfect crystals at zero pressure, some of which may really be disordered, or stable only at another pressure or temperature. The main method is r²SCAN. Every method takes the main one's 0 K lattice. The transport is semiclassical, and the scattering isn't calculated: all states are assumed to have equal times. The mean is a third of the Hall tensor's trace, and is negative for electrons. Our Hall coefficients missed their lab check, which was fixed beforehand for equal paths. In 15 nonmagnetic compounds at room temperature, two of them silicides and none an aluminide, the main method's differed from the measured ones by a median 59%, with one sign wrong, and 5 of 14 elements' signs were wrong too. For equal times the compounds' differed by 57%, with no sign wrong. With the phonons' own scattering they differed by 39%, with no sign wrong, in the 14 that gave a value. Most of the measurements are of films or were read off figures, and three doubtful ones were left out. Other studies of three of our worst misses, which we looked for only afterwards, differ from those used by up to tenfold and lie nearer to ours, so these figures may overstate our errors up to twofold."], "members": [{"member": "Sc5Rh2In4 (Pbam)", "note": "In HSE06 the program warned of a possible lower state, with a gap or unpaired spins, though true metals can get that warning too. None was searched for. For a field along at least one axis, the Hall coefficient's sign depends on the scattering. In r²SCAN its bands' parts of the mean Hall coefficient for equal paths nearly cancel, so unequal scattering could change even its sign. In r²SCAN its ρλ differs 2.3-fold between directions, so a polycrystal's Hall coefficient can lie far from this mean.", "r²SCAN": -2.09, "PBEsol": -2.77, "LAK": -2.88, "HSE06": -0.907, "r²SCAN with spin–orbit coupling": -2.08}, {"member": "Zr5Rh2In4 (Pbam)", "note": "In HSE06 the program warned of a possible lower state, with a gap or unpaired spins, though true metals can get that warning too. None was searched for. In r²SCAN its ρλ differs 11-fold between directions, so a polycrystal's Hall coefficient can lie far from this mean.", "r²SCAN": -18.8, "PBEsol": -18.6, "LAK": -4.62, "HSE06": -15.2, "r²SCAN with spin–orbit coupling": -21.3}, {"member": "Hf5Rh2In4 (Pbam)", "note": "In HSE06 the program warned of a possible lower state, with a gap or unpaired spins, though true metals can get that warning too. None was searched for. The mean Hall coefficient's sign depends on the scattering: r²SCAN's for equal paths is the opposite of that for equal times, and so may be wrong. At 0 K, finer settings move r²SCAN's Hall tensor for equal paths by over 5% of its largest component. In r²SCAN its bands' parts of the mean Hall coefficient for equal paths nearly cancel, so unequal scattering could change even its sign. In r²SCAN its ρλ differs 13-fold between directions, so a polycrystal's Hall coefficient can lie far from this mean. In LAK and HSE06 the Hall tensor's terms change sharply with energy, which our row of energies may not resolve, so at 295 K it may be 10% off or more.", "r²SCAN": 0.977, "PBEsol": -3.74, "LAK": 1.44, "HSE06": 5.31, "r²SCAN with spin–orbit coupling": 3.69}], "agreement": {"margin": 0.05, "all methods": {"on_each_member's_sign": {"agree": 2, "disagree": 1}, "on_each_pair's_order": {"agree": 2, "disagree": 1}}, "PBEsol against r²SCAN": {"on_each_member's_sign": {"agree": 2, "disagree": 1}, "on_each_pair's_order": {"agree": 2, "disagree": 1}, "mean_difference": -1.73, "mean_absolute_difference_as_percent_of_the_mean_size": 25.6, "mean_absolute_difference_in_changes_between_members_as_percent_of_their_mean_size": 24.9}, "LAK against r²SCAN": {"on_each_member's_sign": {"agree": 3, "disagree": 0}, "on_each_pair's_order": {"agree": 3, "disagree": 0}, "mean_difference": 4.62, "mean_absolute_difference_as_percent_of_the_mean_size": 70.6, "mean_absolute_difference_in_changes_between_members_as_percent_of_their_mean_size": 75.7}, "HSE06 against r²SCAN": {"on_each_member's_sign": {"agree": 3, "disagree": 0}, "on_each_pair's_order": {"agree": 3, "disagree": 0}, "mean_difference": 3.04, "mean_absolute_difference_as_percent_of_the_mean_size": 41.7, "mean_absolute_difference_in_changes_between_members_as_percent_of_their_mean_size": 15.9}, "r²SCAN with spin–orbit coupling against r²SCAN": {"on_each_member's_sign": {"agree": 3, "disagree": 0}, "on_each_pair's_order": {"agree": 3, "disagree": 0}, "mean_difference": 0.0743, "mean_absolute_difference_as_percent_of_the_mean_size": 23.9, "mean_absolute_difference_in_changes_between_members_as_percent_of_their_mean_size": 26.4}}}, {"quantity": "the transverse magnetoresistance at 295 K, in 10 T and for a path of 10 nm, in %", "methods_and_checks": ["Plane-wave PAW DFT, on perfect crystals at zero pressure, some of which may really be disordered, or stable only at another pressure or temperature. The main method is r²SCAN. Every method takes the main one's 0 K lattice. The transport is semiclassical, and the scattering isn't calculated: all states are assumed to have equal paths. It's a mean over three axes at right angles, and has no lab check."], "members": [{"member": "Sc5Rh2In4 (Pbam)", "note": "In HSE06 the program warned of a possible lower state, with a gap or unpaired spins, though true metals can get that warning too. None was searched for.", "r²SCAN": 2.6, "PBEsol": 2.6, "LAK": 2.6, "HSE06": 2.5, "r²SCAN with spin–orbit coupling": 4.5}, {"member": "Zr5Rh2In4 (Pbam)", "note": "In HSE06 the program warned of a possible lower state, with a gap or unpaired spins, though true metals can get that warning too. None was searched for.", "r²SCAN": 5.4, "PBEsol": 5.0, "LAK": 5.3, "HSE06": 5.6, "r²SCAN with spin–orbit coupling": 5.7}, {"member": "Hf5Rh2In4 (Pbam)", "note": "In HSE06 the program warned of a possible lower state, with a gap or unpaired spins, though true metals can get that warning too. None was searched for.", "r²SCAN": 5.0, "PBEsol": 4.8, "LAK": 4.3, "HSE06": 4.7, "r²SCAN with spin–orbit coupling": 5.6}], "agreement": {"margin": 0.01, "all methods": {"on_each_member's_sign": {"agree": 3, "disagree": 0}, "on_each_pair's_order": {"agree": 3, "disagree": 0}}, "PBEsol against r²SCAN": {"on_each_member's_sign": {"agree": 3, "disagree": 0}, "on_each_pair's_order": {"agree": 3, "disagree": 0}, "mean_difference": -0.2, "mean_absolute_difference_as_percent_of_the_mean_size": 4.6, "mean_absolute_difference_in_changes_between_members_as_percent_of_their_mean_size": 14.3}, "LAK against r²SCAN": {"on_each_member's_sign": {"agree": 3, "disagree": 0}, "on_each_pair's_order": {"agree": 3, "disagree": 0}, "mean_difference": -0.267, "mean_absolute_difference_as_percent_of_the_mean_size": 6.2, "mean_absolute_difference_in_changes_between_members_as_percent_of_their_mean_size": 25.0}, "HSE06 against r²SCAN": {"on_each_member's_sign": {"agree": 3, "disagree": 0}, "on_each_pair's_order": {"agree": 3, "disagree": 0}, "mean_difference": -0.0667, "mean_absolute_difference_as_percent_of_the_mean_size": 4.6, "mean_absolute_difference_in_changes_between_members_as_percent_of_their_mean_size": 17.9}, "r²SCAN with spin–orbit coupling against r²SCAN": {"on_each_member's_sign": {"agree": 3, "disagree": 0}, "on_each_pair's_order": {"agree": 3, "disagree": 0}, "mean_difference": 0.933, "mean_absolute_difference_as_percent_of_the_mean_size": 21.5, "mean_absolute_difference_in_changes_between_members_as_percent_of_their_mean_size": 57.1}}}]}